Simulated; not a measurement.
{"material": "amorphous Y₀.₆Be₀.₄O₁.₃ on 4H-SiC", "family": "amorphous insulators on GaN and silicon carbide", "design": {"channel": "4H-SiC", "host": "Y", "guest": "Be", "share": 0.4, "nitrogen": 0}, "what": "one periodic stack of amorphous Y₀.₆Be₀.₄O₁.₃ and 4H-SiC(0001), with two interfaces", "formula": "Be19Y28C120H24O73Si120", "method": "Quenched from the melt with the learned potential PET-MAD, and partly relaxed in r²SCAN with the channel's inner planes held. The barriers use this stack's line-up, HSE06 edges for the channel, and dielectric-dependent PBE0 edges for the vibrating glass. The channel is two mirrored halves, whose backs are capped with hydrogen and face each other across a gap.", "check_against_measurements": {"summary": "Barriers for holes were compared with 18 photoemission values from three groups, mostly of simple oxides on GaN. A change of insulator within one group's values was 0.63 eV off, against 1.03 eV for predicting no change, but among the metal oxides alone it was hardly better than predicting no change. Barriers for electrons failed the same check (1.6 eV off, no better than no change), and oxynitrides, the interface's own dipole and the other properties are unchecked.", "properties": {"barrier for holes": {"bar": "missed, with an error in a change of 0.63 eV, where 0.5 was allowed and predicting no change gives 1.03", "least_change_taken_as_resolved": "0.65 eV"}}, "failed": {"barrier for electrons": "an error in a change of 1.63 eV, against a bar of 0.50 and 1.60 for predicting no change"}}, "known_limit": "Against 12 measured cases on GaN and SiC, ten of this method's conduction edges were within about 0.8 eV, as often high as low. MgO's was about 3 eV too low, and that of an oxide of Al and Ti 1.5 eV too high. So a change in the barrier for electrons between insulators was no better than predicting none.", "caveats": ["By our own rule, a cell is partly crystallised if its cations' strongest Bragg peak is over half a perfect crystal's. Glassy ones have 0.15 to 0.4 of it, and some lie between.", "The hybrid's gaps of these glasses can miss those of real films by about 2 eV either way. Silica's is 9.9 eV against a measured 8.9 (Afanas'ev and Stesmans, 2000), and MgO's barriers on GaN are 2.3 eV for holes and 0.1 for electrons, against a measured 1.2 and 2.8 (Supardan and colleagues, 2019)."], "quench_ps": 13.8, "partly_crystallised": false, "strongest_bragg_peak_of_the_cations": 0.247, "barriers_ev": {"electrons": 1.633, "holes": 1.574}, "r2scan_gap_at_one_k_point_ev": 2.36, "largest_force_left_ev_angstrom": 0.613, "structure_from_learned_potential": {"lattice_angstrom": [[9.228, 5.328, 0.0], [-9.228, 5.328, 0.0], [0.0, 0.0, 44.738]], "sites_fractional": [["Si", 0.9921, 0.4998, 0.6139], ["Si", 0.1621, 0.8343, 0.6143], ["Si", 0.996, 0.0067, 0.6144], ["Si", 0.1637, 0.3375, 0.6145], ["Si", 0.3316, 0.6698, 0.6149], ["Si", 0.3309, 0.1737, 0.615], ["Si", 0.5018, 0.5072, 0.6118], ["Si", 0.6616, 0.8363, 0.6105], ["Si", 0.4944, 0.9982, 0.6098], ["Si", 0.6599, 0.3276, 0.6125], ["Si", 0.8282, 0.6699, 0.6116], ["Si", 0.8239, 0.1648, 0.6121], ["C", 0.1627, 0.6669, 0.6002], ["C", 0.3275, 0.0032, 0.5996], ["C", 0.1643, 0.1709, 0.6], ["C", 0.3309, 0.5026, 0.5998], ["C", 0.4937, 0.8318, 0.5975], ["C", 0.4973, 0.336, 0.5994], ["C", 0.6651, 0.6707, 0.5968], ["C", 0.8307, 0.0027, 0.5983], ["C", 0.6615, 0.1659, 0.5968], ["C", 0.8269, 0.4998, 0.5993], ["C", 0.9975, 0.8376, 0.6], ["C", 0.9952, 0.3338, 0.5999], ["Si", 0.1662, 0.6667, 0.5572], ["Si", 0.3317, 0.0008, 0.5567], ["Si", 0.1664, 0.1675, 0.5571], ["Si", 0.3326, 0.5005, 0.5569], ["Si", 0.4984, 0.8324, 0.5558], ["Si", 0.4993, 0.3334, 0.5566], ["Si", 0.6665, 0.6671, 0.5555], ["Si", 0.8334, 0.0006, 0.5562], ["Si", 0.6661, 0.1667, 0.5555], ["Si", 0.8323, 0.4998, 0.5565], ["Si", 0.9999, 0.8345, 0.5569], ["Si", 0.9996, 0.3335, 0.5569], ["C", 0.1667, 0.5, 0.5423], ["C", 0.3333, 0.8333, 0.5423], ["C", 0.1667, 1.0, 0.5423], ["C", 0.3333, 0.3333, 0.5423], ["C", 0.5, 0.6667, 0.5423], ["C", 0.5, 0.1667, 0.5423], ["C", 0.6667, 0.5, 0.5423], ["C", 0.8333, 0.8333, 0.5423], ["C", 0.6667, 1.0, 0.5423], ["C", 0.8333, 0.3333, 0.5423], ["C", 0.0, 0.6667, 0.5423], ["C", 0.0, 0.1667, 0.5423], ["Si", 0.1667, 0.5, 0.5], ["Si", 0.3333, 0.8333, 0.5], ["Si", 0.1667, 1.0, 0.5], ["Si", 0.3333, 0.3333, 0.5], ["Si", 0.5, 0.6667, 0.5], ["Si", 0.5, 0.1667, 0.5], ["Si", 0.6667, 0.5, 0.5], ["Si", 0.8333, 0.8333, 0.5], ["Si", 0.6667, 1.0, 0.5], ["Si", 0.8333, 0.3333, 0.5], ["Si", 0.0, 0.6667, 0.5], ["Si", 0.0, 0.1667, 0.5], ["C", 0.1667, 0.6667, 0.4859], ["C", 0.3333, 0.0, 0.4859], ["C", 0.1667, 0.1667, 0.4859], ["C", 0.3333, 0.5, 0.4859], ["C", 0.5, 0.8333, 0.4859], ["C", 0.5, 0.3333, 0.4859], ["C", 0.6667, 0.6667, 0.4859], ["C", 0.8333, 0.0, 0.4859], ["C", 0.6667, 0.1667, 0.4859], ["C", 0.8333, 0.5, 0.4859], ["C", 0.0, 0.8333, 0.4859], ["C", 0.0, 0.3333, 0.4859], ["Si", 0.1667, 0.6667, 0.4437], ["Si", 0.3333, 0.0, 0.4437], ["Si", 0.1667, 0.1667, 0.4437], ["Si", 0.3333, 0.5, 0.4437], ["Si", 0.5, 0.8333, 0.4437], ["Si", 0.5, 0.3333, 0.4437], ["Si", 0.6667, 0.6667, 0.4437], ["Si", 0.8333, 0.0, 0.4437], ["Si", 0.6667, 0.1667, 0.4437], ["Si", 0.8333, 0.5, 0.4437], ["Si", 0.0, 0.8333, 0.4437], ["Si", 0.0, 0.3333, 0.4437], ["C", 1.0, 0.5, 0.4298], ["C", 0.1667, 0.8333, 0.4298], ["C", 0.0, 0.0, 0.4298], ["C", 0.1667, 0.3333, 0.4298], ["C", 0.3333, 0.6667, 0.4298], ["C", 0.3333, 0.1667, 0.4298], ["C", 0.5, 0.5, 0.4298], ["C", 0.6667, 0.8333, 0.4298], ["C", 0.5, 1.0, 0.4298], ["C", 0.6667, 0.3333, 0.4298], ["C", 0.8333, 0.6667, 0.4298], ["C", 0.8333, 0.1667, 0.4298], ["Si", 1.0, 0.5, 0.3874], ["Si", 0.1667, 0.8333, 0.3874], ["Si", 0.0, 0.0, 0.3874], ["Si", 0.1667, 0.3333, 0.3874], ["Si", 0.3333, 0.6667, 0.3874], ["Si", 0.3333, 0.1667, 0.3874], ["Si", 0.5, 0.5, 0.3874], ["Si", 0.6667, 0.8333, 0.3874], ["Si", 0.5, 1.0, 0.3874], ["Si", 0.6667, 0.3333, 0.3874], ["Si", 0.8333, 0.6667, 0.3874], ["Si", 0.8333, 0.1667, 0.3874], ["C", 0.1667, 0.6667, 0.3733], ["C", 0.3333, 0.0, 0.3733], ["C", 0.1667, 0.1667, 0.3733], ["C", 0.3333, 0.5, 0.3733], ["C", 0.5, 0.8333, 0.3733], ["C", 0.5, 0.3333, 0.3733], ["C", 0.6667, 0.6667, 0.3733], ["C", 0.8333, 0.0, 0.3733], ["C", 0.6667, 0.1667, 0.3733], ["C", 0.8333, 0.5, 0.3733], ["C", 0.0, 0.8333, 0.3733], ["C", 0.0, 0.3333, 0.3733], ["H", 0.1667, 0.6667, 0.3494], ["H", 0.3333, 0.0, 0.3494], ["H", 0.1667, 0.1667, 0.3494], ["H", 0.3333, 0.5, 0.3494], ["H", 0.5, 0.8333, 0.3494], ["H", 0.5, 0.3333, 0.3494], ["H", 0.6667, 0.6667, 0.3494], ["H", 0.8333, 0.0, 0.3494], ["H", 0.6667, 0.1667, 0.3494], ["H", 0.8333, 0.5, 0.3494], ["H", 0.0, 0.8333, 0.3494], ["H", 0.0, 0.3333, 0.3494], ["Si", 0.0055, 0.504, 0.9977], ["Si", 0.1723, 0.8382, 0.9984], ["Si", 0.0094, 0.0054, 0.0006], ["Si", 0.1678, 0.3311, 0.9992], ["Si", 0.3368, 0.6771, 0.0009], ["Si", 0.3347, 0.1686, 0.0024], ["Si", 0.5071, 0.503, 0.9999], ["Si", 0.6725, 0.8388, 0.0059], ["Si", 0.5015, 0.0062, 0.0019], ["Si", 0.6671, 0.3311, 0.0002], ["Si", 0.8439, 0.6779, 0.9971], ["Si", 0.8364, 0.1725, 0.999], ["C", 0.1688, 0.6707, 0.0138], ["C", 0.3342, 0.0011, 0.0155], ["C", 0.1701, 0.1707, 0.0154], ["C", 0.3372, 0.5053, 0.012], ["C", 0.5055, 0.8397, 0.0146], ["C", 0.504, 0.3372, 0.0147], ["C", 0.6731, 0.6713, 0.0132], ["C", 0.8391, 0.0058, 0.0133], ["C", 0.6705, 0.1687, 0.0148], ["C", 0.8355, 0.5039, 0.0114], ["C", 0.0064, 0.8373, 0.0138], ["C", 0.0034, 0.3364, 0.0131], ["Si", 0.1663, 0.6671, 0.056], ["Si", 0.3326, 0.9997, 0.0569], ["Si", 0.1671, 0.1672, 0.0569], ["Si", 0.3332, 0.5003, 0.0557], ["Si", 0.5006, 0.8343, 0.0574], ["Si", 0.5008, 0.334, 0.0566], ["Si", 0.6682, 0.667, 0.0566], ["Si", 0.8345, 0.0015, 0.0567], ["Si", 0.6675, 0.1676, 0.0566], ["Si", 0.8342, 0.5011, 0.0551], ["Si", 0.0018, 0.8336, 0.056], ["Si", 0.0006, 0.3342, 0.0557], ["C", 0.1667, 0.5, 0.0702], ["C", 0.3333, 0.8333, 0.0702], ["C", 0.1667, 1.0, 0.0702], ["C", 0.3333, 0.3333, 0.0702], ["C", 0.5, 0.6667, 0.0702], ["C", 0.5, 0.1667, 0.0702], ["C", 0.6667, 0.5, 0.0702], ["C", 0.8333, 0.8333, 0.0702], ["C", 0.6667, 1.0, 0.0702], ["C", 0.8333, 0.3333, 0.0702], ["C", 0.0, 0.6667, 0.0702], ["C", 0.0, 0.1667, 0.0702], ["Si", 0.1667, 0.5, 0.1126], ["Si", 0.3333, 0.8333, 0.1126], ["Si", 0.1667, 1.0, 0.1126], ["Si", 0.3333, 0.3333, 0.1126], ["Si", 0.5, 0.6667, 0.1126], ["Si", 0.5, 0.1667, 0.1126], ["Si", 0.6667, 0.5, 0.1126], ["Si", 0.8333, 0.8333, 0.1126], ["Si", 0.6667, 1.0, 0.1126], ["Si", 0.8333, 0.3333, 0.1126], ["Si", 0.0, 0.6667, 0.1126], ["Si", 0.0, 0.1667, 0.1126], ["C", 0.1667, 0.6667, 0.1267], ["C", 0.3333, 0.0, 0.1267], ["C", 0.1667, 0.1667, 0.1267], ["C", 0.3333, 0.5, 0.1267], ["C", 0.5, 0.8333, 0.1267], ["C", 0.5, 0.3333, 0.1267], ["C", 0.6667, 0.6667, 0.1267], ["C", 0.8333, 0.0, 0.1267], ["C", 0.6667, 0.1667, 0.1267], ["C", 0.8333, 0.5, 0.1267], ["C", 0.0, 0.8333, 0.1267], ["C", 0.0, 0.3333, 0.1267], ["Si", 0.1667, 0.6667, 0.1689], ["Si", 0.3333, 0.0, 0.1689], ["Si", 0.1667, 0.1667, 0.1689], ["Si", 0.3333, 0.5, 0.1689], ["Si", 0.5, 0.8333, 0.1689], ["Si", 0.5, 0.3333, 0.1689], ["Si", 0.6667, 0.6667, 0.1689], ["Si", 0.8333, 0.0, 0.1689], ["Si", 0.6667, 0.1667, 0.1689], ["Si", 0.8333, 0.5, 0.1689], ["Si", 0.0, 0.8333, 0.1689], ["Si", 0.0, 0.3333, 0.1689], ["C", 1.0, 0.5, 0.1828], ["C", 0.1667, 0.8333, 0.1828], ["C", 0.0, 0.0, 0.1828], ["C", 0.1667, 0.3333, 0.1828], ["C", 0.3333, 0.6667, 0.1828], ["C", 0.3333, 0.1667, 0.1828], ["C", 0.5, 0.5, 0.1828], ["C", 0.6667, 0.8333, 0.1828], ["C", 0.5, 1.0, 0.1828], ["C", 0.6667, 0.3333, 0.1828], ["C", 0.8333, 0.6667, 0.1828], ["C", 0.8333, 0.1667, 0.1828], ["Si", 1.0, 0.5, 0.2251], ["Si", 0.1667, 0.8333, 0.2251], ["Si", 0.0, 0.0, 0.2251], ["Si", 0.1667, 0.3333, 0.2251], ["Si", 0.3333, 0.6667, 0.2251], ["Si", 0.3333, 0.1667, 0.2251], ["Si", 0.5, 0.5, 0.2251], ["Si", 0.6667, 0.8333, 0.2251], ["Si", 0.5, 1.0, 0.2251], ["Si", 0.6667, 0.3333, 0.2251], ["Si", 0.8333, 0.6667, 0.2251], ["Si", 0.8333, 0.1667, 0.2251], ["C", 0.1667, 0.6667, 0.2392], ["C", 0.3333, 0.0, 0.2392], ["C", 0.1667, 0.1667, 0.2392], ["C", 0.3333, 0.5, 0.2392], ["C", 0.5, 0.8333, 0.2392], ["C", 0.5, 0.3333, 0.2392], ["C", 0.6667, 0.6667, 0.2392], ["C", 0.8333, 0.0, 0.2392], ["C", 0.6667, 0.1667, 0.2392], ["C", 0.8333, 0.5, 0.2392], ["C", 0.0, 0.8333, 0.2392], ["C", 0.0, 0.3333, 0.2392], ["H", 0.1667, 0.6667, 0.2631], ["H", 0.3333, 0.0, 0.2631], ["H", 0.1667, 0.1667, 0.2631], ["H", 0.3333, 0.5, 0.2631], ["H", 0.5, 0.8333, 0.2631], ["H", 0.5, 0.3333, 0.2631], ["H", 0.6667, 0.6667, 0.2631], ["H", 0.8333, 0.0, 0.2631], ["H", 0.6667, 0.1667, 0.2631], ["H", 0.8333, 0.5, 0.2631], ["H", 0.0, 0.8333, 0.2631], ["H", 0.0, 0.3333, 0.2631], ["O", 0.7969, 0.1527, 0.6487], ["Y", 0.581, 0.4302, 0.759], ["O", 0.0979, 0.7046, 0.7901], ["Be", 0.645, 0.1405, 0.6601], ["O", 0.8498, 0.9273, 0.8686], ["O", 0.2607, 0.8965, 0.8671], ["Y", 0.3614, 0.3897, 0.6823], ["Be", 0.9595, 0.5169, 0.9307], ["O", 0.5657, 0.8622, 0.7404], ["Y", 0.5214, 0.8272, 0.689], ["Y", 0.9459, 0.856, 0.6863], ["O", 0.859, 0.709, 0.9613], ["Be", 0.2822, 0.1671, 0.8534], ["Be", 0.6705, 0.2108, 0.7132], ["O", 0.3541, 0.7102, 0.9648], ["Y", 0.6229, 0.4235, 0.8466], ["O", 0.6809, 0.2206, 0.8545], ["Be", 0.6495, 0.0844, 0.8332], ["Y", 0.2243, 0.4461, 0.7529], ["Y", 0.6171, 0.859, 0.9014], ["O", 0.3378, 0.1898, 0.6522], ["O", 0.171, 0.2916, 0.7136], ["O", 0.4599, 0.5101, 0.8524], ["Be", 0.4731, 0.1461, 0.9531], ["O", 0.9666, 0.8536, 0.7578], ["Be", 0.8352, 0.0736, 0.9342], ["O", 0.975, 0.1431, 0.9116], ["O", 0.9973, 0.1073, 0.7804], ["O", 0.6524, 0.8224, 0.6467], ["Y", 0.3397, 0.5183, 0.942], ["O", 0.5138, 0.0249, 0.8112], ["Y", 0.8608, 0.6884, 0.7973], ["O", 0.8452, 0.1233, 0.8287], ["Be", 0.6008, 0.6144, 0.7149], ["O", 0.374, 0.3827, 0.9105], ["O", 0.9895, 0.0203, 0.651], ["O", 0.7665, 0.8993, 0.9393], ["O", 0.2868, 0.6887, 0.8335], ["O", 0.4701, 0.1806, 0.9204], ["O", 0.5819, 0.0807, 0.6942], ["O", 0.608, 0.9308, 0.8553], ["O", 0.3967, 0.623, 0.7752], ["O", 0.341, 0.1638, 0.9664], ["O", 0.0165, 0.5101, 0.962], ["O", 0.7095, 0.0999, 0.9145], ["Y", 0.0578, 0.5271, 0.8219], ["Y", 0.8799, 0.3729, 0.7516], ["Be", 0.7518, 0.9464, 0.8402], ["O", 0.7743, 0.1324, 0.7691], ["Y", 0.7804, 0.4842, 0.6808], ["O", 0.9759, 0.4976, 0.6504], ["Y", 0.9296, 0.738, 0.875], ["O", 0.336, 0.676, 0.6519], ["Be", 0.3128, 0.15, 0.7867], ["O", 0.1046, 0.5372, 0.7317], ["O", 0.2573, 0.1221, 0.8191], ["O", 0.8293, 0.1738, 0.9627], ["O", 0.8726, 0.5585, 0.8379], ["O", 0.0188, 0.8928, 0.9178], ["O", 0.3125, 0.8203, 0.7062], ["O", 0.7425, 0.8452, 0.8113], ["Be", 0.6645, 0.6882, 0.6589], ["Y", 0.2447, 0.6936, 0.8823], ["O", 0.6389, 0.6637, 0.7492], ["O", 0.1648, 0.3426, 0.6517], ["Y", 0.3381, 0.0069, 0.6793], ["O", 0.9703, 0.6676, 0.7018], ["O", 0.3321, 0.2779, 0.7664], ["O", 0.6542, 0.2983, 0.6491], ["O", 0.6181, 0.2441, 0.7426], ["Be", 0.9818, 0.0461, 0.8863], ["O", 0.5772, 0.4534, 0.707], ["Y", 0.9703, 0.1968, 0.6823], ["O", 0.4242, 0.5926, 0.7142], ["Y", 0.1923, 0.1521, 0.9271], ["O", 0.8168, 0.5192, 0.7644], ["O", 0.1615, 0.835, 0.6513], ["O", 0.5238, 0.5313, 0.6485], ["Y", 0.499, 0.6689, 0.819], ["O", 0.1873, 0.84, 0.9613], ["O", 0.4095, 0.8666, 0.9147], ["Be", 0.9004, 0.8723, 0.9446], ["O", 0.481, 0.0049, 0.9656], ["O", 0.0185, 0.8456, 0.8311], ["O", 0.1641, 0.9764, 0.7084], ["O", 0.8227, 0.3781, 0.9193], ["O", 0.0179, 0.0119, 0.9649], ["Y", 0.4799, 0.0676, 0.8821], ["O", 0.5206, 0.5093, 0.9634], ["Be", 0.501, 0.6915, 0.7474], ["Y", 0.0187, 0.0406, 0.8254], ["Y", 0.6038, 0.4184, 0.9244], ["O", 0.0657, 0.4666, 0.8693], ["O", 0.1769, 0.3198, 0.9629], ["Y", 0.1175, 0.7745, 0.7434], ["O", 0.4338, 0.2314, 0.8642], ["Y", 0.5337, 0.0314, 0.7637], ["O", 0.7088, 0.5667, 0.8883], ["O", 0.8294, 0.3157, 0.7033], ["O", 0.9164, 0.0231, 0.7141], ["O", 0.2969, 0.0098, 0.77], ["O", 0.6967, 0.7341, 0.6927], ["Y", 0.1472, 0.626, 0.6835], ["O", 0.8095, 0.6722, 0.6487], ["O", 0.5028, 0.9994, 0.6462], ["O", 0.0244, 0.3638, 0.7877], ["O", 0.6424, 0.2922, 0.964], ["O", 0.1368, 0.1215, 0.8714], ["O", 0.4136, 0.633, 0.899], ["Be", 0.3666, 0.8565, 0.9479], ["Y", 0.1281, 0.0954, 0.7425], ["Be", 0.0707, 0.7924, 0.9341], ["O", 0.0445, 0.6636, 0.9129], ["Be", 0.4121, 0.4969, 0.8839], ["O", 0.618, 0.5258, 0.8046], ["Y", 0.8746, 0.2658, 0.8799], ["Be", 0.9069, 0.1844, 0.7921], ["Y", 0.2587, 0.8908, 0.8182], ["Y", 0.7896, 0.9198, 0.757], ["Be", 0.7502, 0.2328, 0.9388]]}, "structure_after_r2scan": {"lattice_angstrom": [[9.228, 5.328, 0.0], [-9.228, 5.328, 0.0], [0.0, 0.0, 44.738]], "sites_fractional": [["Si", 0.9913, 0.4962, 0.6137], ["Si", 0.1612, 0.8305, 0.6141], ["Si", 0.995, 0.0016, 0.6141], ["Si", 0.1625, 0.3332, 0.6145], ["Si", 0.331, 0.6658, 0.6146], ["Si", 0.3301, 0.1685, 0.6147], ["Si", 0.5004, 0.5023, 0.6118], ["Si", 0.661, 0.8315, 0.6111], ["Si", 0.4941, 0.9945, 0.6097], ["Si", 0.6593, 0.3231, 0.6125], ["Si", 0.8274, 0.6647, 0.6115], ["Si", 0.8237, 0.1608, 0.612], ["C", 0.1622, 0.6637, 0.6001], ["C", 0.3272, 0.9993, 0.5994], ["C", 0.1635, 0.1669, 0.6], ["C", 0.33, 0.4987, 0.5998], ["C", 0.494, 0.8286, 0.5976], ["C", 0.4968, 0.3321, 0.5994], ["C", 0.6641, 0.6665, 0.597], ["C", 0.8296, 0.9983, 0.5984], ["C", 0.6613, 0.1622, 0.5967], ["C", 0.8262, 0.4959, 0.5991], ["C", 0.9963, 0.8333, 0.5998], ["C", 0.9947, 0.3305, 0.5999], ["Si", 0.1661, 0.6661, 0.5572], ["Si", 0.3316, 0.0001, 0.5567], ["Si", 0.1662, 0.1667, 0.5572], ["Si", 0.3324, 0.4998, 0.557], ["Si", 0.4985, 0.8317, 0.5559], ["Si", 0.4993, 0.3328, 0.5567], ["Si", 0.6663, 0.6666, 0.5556], ["Si", 0.833, 0.9997, 0.5563], ["Si", 0.6661, 0.1662, 0.5555], ["Si", 0.8319, 0.499, 0.5566], ["Si", 0.9996, 0.8337, 0.5569], ["Si", 0.9994, 0.3328, 0.557], ["C", 0.1667, 0.5, 0.5423], ["C", 0.3333, 0.8333, 0.5423], ["C", 0.1667, 1.0, 0.5423], ["C", 0.3333, 0.3333, 0.5423], ["C", 0.5, 0.6667, 0.5423], ["C", 0.5, 0.1667, 0.5423], ["C", 0.6667, 0.5, 0.5423], ["C", 0.8333, 0.8333, 0.5423], ["C", 0.6667, 1.0, 0.5423], ["C", 0.8333, 0.3333, 0.5423], ["C", 0.0, 0.6667, 0.5423], ["C", 0.0, 0.1667, 0.5423], ["Si", 0.1667, 0.5, 0.5], ["Si", 0.3333, 0.8333, 0.5], ["Si", 0.1667, 1.0, 0.5], ["Si", 0.3333, 0.3333, 0.5], ["Si", 0.5, 0.6667, 0.5], ["Si", 0.5, 0.1667, 0.5], ["Si", 0.6667, 0.5, 0.5], ["Si", 0.8333, 0.8333, 0.5], ["Si", 0.6667, 1.0, 0.5], ["Si", 0.8333, 0.3333, 0.5], ["Si", 0.0, 0.6667, 0.5], ["Si", 0.0, 0.1667, 0.5], ["C", 0.1667, 0.6667, 0.4859], ["C", 0.3333, 0.0, 0.4859], ["C", 0.1667, 0.1667, 0.4859], ["C", 0.3333, 0.5, 0.4859], ["C", 0.5, 0.8333, 0.4859], ["C", 0.5, 0.3333, 0.4859], ["C", 0.6667, 0.6667, 0.4859], ["C", 0.8333, 0.0, 0.4859], ["C", 0.6667, 0.1667, 0.4859], ["C", 0.8333, 0.5, 0.4859], ["C", 0.0, 0.8333, 0.4859], ["C", 0.0, 0.3333, 0.4859], ["Si", 0.1667, 0.6667, 0.4437], ["Si", 0.3333, 0.0, 0.4437], ["Si", 0.1667, 0.1667, 0.4437], ["Si", 0.3333, 0.5, 0.4437], ["Si", 0.5, 0.8333, 0.4437], ["Si", 0.5, 0.3333, 0.4437], ["Si", 0.6667, 0.6667, 0.4437], ["Si", 0.8333, 0.0, 0.4437], ["Si", 0.6667, 0.1667, 0.4437], ["Si", 0.8333, 0.5, 0.4437], ["Si", 0.0, 0.8333, 0.4437], ["Si", 0.0, 0.3333, 0.4437], ["C", 1.0, 0.5, 0.4298], ["C", 0.1667, 0.8333, 0.4298], ["C", 0.0, 0.0, 0.4298], ["C", 0.1667, 0.3333, 0.4298], ["C", 0.3333, 0.6667, 0.4298], ["C", 0.3333, 0.1667, 0.4298], ["C", 0.5, 0.5, 0.4298], ["C", 0.6667, 0.8333, 0.4298], ["C", 0.5, 1.0, 0.4298], ["C", 0.6667, 0.3333, 0.4298], ["C", 0.8333, 0.6667, 0.4298], ["C", 0.8333, 0.1667, 0.4298], ["Si", 1.0, 0.5, 0.3874], ["Si", 0.1667, 0.8333, 0.3874], ["Si", 0.0, 0.0, 0.3874], ["Si", 0.1667, 0.3333, 0.3874], ["Si", 0.3333, 0.6667, 0.3874], ["Si", 0.3333, 0.1667, 0.3874], ["Si", 0.5, 0.5, 0.3874], ["Si", 0.6667, 0.8333, 0.3874], ["Si", 0.5, 1.0, 0.3874], ["Si", 0.6667, 0.3333, 0.3874], ["Si", 0.8333, 0.6667, 0.3874], ["Si", 0.8333, 0.1667, 0.3874], ["C", 0.1667, 0.6667, 0.3733], ["C", 0.3333, 0.0, 0.3733], ["C", 0.1667, 0.1667, 0.3733], ["C", 0.3333, 0.5, 0.3733], ["C", 0.5, 0.8333, 0.3733], ["C", 0.5, 0.3333, 0.3733], ["C", 0.6667, 0.6667, 0.3733], ["C", 0.8333, 0.0, 0.3733], ["C", 0.6667, 0.1667, 0.3733], ["C", 0.8333, 0.5, 0.3733], ["C", 0.0, 0.8333, 0.3733], ["C", 0.0, 0.3333, 0.3733], ["H", 0.1667, 0.6667, 0.3494], ["H", 0.3333, 0.0, 0.3494], ["H", 0.1667, 0.1667, 0.3494], ["H", 0.3333, 0.5, 0.3494], ["H", 0.5, 0.8333, 0.3494], ["H", 0.5, 0.3333, 0.3494], ["H", 0.6667, 0.6667, 0.3494], ["H", 0.8333, 0.0, 0.3494], ["H", 0.6667, 0.1667, 0.3494], ["H", 0.8333, 0.5, 0.3494], ["H", 0.0, 0.8333, 0.3494], ["H", 0.0, 0.3333, 0.3494], ["Si", 0.0055, 0.5003, 0.9977], ["Si", 0.1709, 0.835, 0.9983], ["Si", 0.0086, 0.0028, 0.0011], ["Si", 0.1661, 0.3271, 0.9993], ["Si", 0.3371, 0.674, 0.0006], ["Si", 0.3349, 0.1666, 0.002], ["Si", 0.5082, 0.5013, 0.9991], ["Si", 0.6778, 0.8403, 0.9999], ["Si", 0.4999, 0.0009, 0.0016], ["Si", 0.6659, 0.3268, 0.9999], ["Si", 0.8452, 0.6734, 0.9975], ["Si", 0.8364, 0.1698, 1.0], ["C", 0.169, 0.6683, 0.0137], ["C", 0.3339, 0.999, 0.0153], ["C", 0.1703, 0.168, 0.0154], ["C", 0.3371, 0.502, 0.0117], ["C", 0.5082, 0.8366, 0.0135], ["C", 0.5041, 0.3353, 0.0143], ["C", 0.6746, 0.671, 0.0118], ["C", 0.8395, 0.0039, 0.0136], ["C", 0.6691, 0.1653, 0.0149], ["C", 0.8353, 0.5001, 0.0113], ["C", 0.0058, 0.8345, 0.0141], ["C", 0.0036, 0.3343, 0.0135], ["Si", 0.1664, 0.6668, 0.0559], ["Si", 0.3325, 0.9992, 0.0567], ["Si", 0.167, 0.1667, 0.0568], ["Si", 0.3333, 0.4998, 0.0555], ["Si", 0.5022, 0.8341, 0.0564], ["Si", 0.5008, 0.3338, 0.0563], ["Si", 0.6684, 0.668, 0.0556], ["Si", 0.8337, 0.0002, 0.0563], ["Si", 0.667, 0.1666, 0.0566], ["Si", 0.8338, 0.5002, 0.0551], ["Si", 0.0016, 0.8331, 0.056], ["Si", 0.0006, 0.3337, 0.0558], ["C", 0.1667, 0.5, 0.0702], ["C", 0.3333, 0.8333, 0.0702], ["C", 0.1667, 1.0, 0.0702], ["C", 0.3333, 0.3333, 0.0702], ["C", 0.5, 0.6667, 0.0702], ["C", 0.5, 0.1667, 0.0702], ["C", 0.6667, 0.5, 0.0702], ["C", 0.8333, 0.8333, 0.0702], ["C", 0.6667, 1.0, 0.0702], ["C", 0.8333, 0.3333, 0.0702], ["C", 0.0, 0.6667, 0.0702], ["C", 0.0, 0.1667, 0.0702], ["Si", 0.1667, 0.5, 0.1126], ["Si", 0.3333, 0.8333, 0.1126], ["Si", 0.1667, 1.0, 0.1126], ["Si", 0.3333, 0.3333, 0.1126], ["Si", 0.5, 0.6667, 0.1126], ["Si", 0.5, 0.1667, 0.1126], ["Si", 0.6667, 0.5, 0.1126], ["Si", 0.8333, 0.8333, 0.1126], ["Si", 0.6667, 1.0, 0.1126], ["Si", 0.8333, 0.3333, 0.1126], ["Si", 0.0, 0.6667, 0.1126], ["Si", 0.0, 0.1667, 0.1126], ["C", 0.1667, 0.6667, 0.1267], ["C", 0.3333, 0.0, 0.1267], ["C", 0.1667, 0.1667, 0.1267], ["C", 0.3333, 0.5, 0.1267], ["C", 0.5, 0.8333, 0.1267], ["C", 0.5, 0.3333, 0.1267], ["C", 0.6667, 0.6667, 0.1267], ["C", 0.8333, 0.0, 0.1267], ["C", 0.6667, 0.1667, 0.1267], ["C", 0.8333, 0.5, 0.1267], ["C", 0.0, 0.8333, 0.1267], ["C", 0.0, 0.3333, 0.1267], ["Si", 0.1667, 0.6667, 0.1689], ["Si", 0.3333, 0.0, 0.1689], ["Si", 0.1667, 0.1667, 0.1689], ["Si", 0.3333, 0.5, 0.1689], ["Si", 0.5, 0.8333, 0.1689], ["Si", 0.5, 0.3333, 0.1689], ["Si", 0.6667, 0.6667, 0.1689], ["Si", 0.8333, 0.0, 0.1689], ["Si", 0.6667, 0.1667, 0.1689], ["Si", 0.8333, 0.5, 0.1689], ["Si", 0.0, 0.8333, 0.1689], ["Si", 0.0, 0.3333, 0.1689], ["C", 1.0, 0.5, 0.1828], ["C", 0.1667, 0.8333, 0.1828], ["C", 0.0, 0.0, 0.1828], ["C", 0.1667, 0.3333, 0.1828], ["C", 0.3333, 0.6667, 0.1828], ["C", 0.3333, 0.1667, 0.1828], ["C", 0.5, 0.5, 0.1828], ["C", 0.6667, 0.8333, 0.1828], ["C", 0.5, 1.0, 0.1828], ["C", 0.6667, 0.3333, 0.1828], ["C", 0.8333, 0.6667, 0.1828], ["C", 0.8333, 0.1667, 0.1828], ["Si", 1.0, 0.5, 0.2251], ["Si", 0.1667, 0.8333, 0.2251], ["Si", 0.0, 0.0, 0.2251], ["Si", 0.1667, 0.3333, 0.2251], ["Si", 0.3333, 0.6667, 0.2251], ["Si", 0.3333, 0.1667, 0.2251], ["Si", 0.5, 0.5, 0.2251], ["Si", 0.6667, 0.8333, 0.2251], ["Si", 0.5, 1.0, 0.2251], ["Si", 0.6667, 0.3333, 0.2251], ["Si", 0.8333, 0.6667, 0.2251], ["Si", 0.8333, 0.1667, 0.2251], ["C", 0.1667, 0.6667, 0.2392], ["C", 0.3333, 0.0, 0.2392], ["C", 0.1667, 0.1667, 0.2392], ["C", 0.3333, 0.5, 0.2392], ["C", 0.5, 0.8333, 0.2392], ["C", 0.5, 0.3333, 0.2392], ["C", 0.6667, 0.6667, 0.2392], ["C", 0.8333, 0.0, 0.2392], ["C", 0.6667, 0.1667, 0.2392], ["C", 0.8333, 0.5, 0.2392], ["C", 0.0, 0.8333, 0.2392], ["C", 0.0, 0.3333, 0.2392], ["H", 0.1667, 0.6667, 0.2631], ["H", 0.3333, 0.0, 0.2631], ["H", 0.1667, 0.1667, 0.2631], ["H", 0.3333, 0.5, 0.2631], ["H", 0.5, 0.8333, 0.2631], ["H", 0.5, 0.3333, 0.2631], ["H", 0.6667, 0.6667, 0.2631], ["H", 0.8333, 0.0, 0.2631], ["H", 0.6667, 0.1667, 0.2631], ["H", 0.8333, 0.5, 0.2631], ["H", 0.0, 0.8333, 0.2631], ["H", 0.0, 0.3333, 0.2631], ["O", 0.7977, 0.1466, 0.6487], ["Y", 0.5741, 0.4093, 0.7588], ["O", 0.0901, 0.6799, 0.7903], ["Be", 0.6446, 0.1308, 0.6601], ["O", 0.834, 0.892, 0.8704], ["O", 0.2542, 0.8757, 0.867], ["Y", 0.3586, 0.3751, 0.6819], ["Be", 0.9516, 0.5006, 0.9308], ["O", 0.5614, 0.8439, 0.7408], ["Y", 0.5175, 0.8126, 0.6892], ["Y", 0.9476, 0.8437, 0.6856], ["O", 0.8719, 0.7046, 0.9609], ["Be", 0.2691, 0.1385, 0.8554], ["Be", 0.668, 0.1948, 0.7136], ["O", 0.3481, 0.7001, 0.9641], ["Y", 0.6114, 0.3963, 0.8466], ["O", 0.6777, 0.2011, 0.8556], ["Be", 0.651, 0.0667, 0.8344], ["Y", 0.219, 0.4265, 0.7532], ["Y", 0.6066, 0.8416, 0.9046], ["O", 0.3361, 0.1801, 0.6519], ["O", 0.1698, 0.2729, 0.7139], ["O", 0.4421, 0.4788, 0.8519], ["Be", 0.4653, 0.1324, 0.9531], ["O", 0.9611, 0.8326, 0.7581], ["Be", 0.8214, 0.0594, 0.9379], ["O", 0.9513, 0.1054, 0.9137], ["O", 0.9887, 0.0813, 0.7822], ["O", 0.6523, 0.8138, 0.6473], ["Y", 0.3316, 0.5068, 0.9421], ["O", 0.5133, 0.005, 0.8124], ["Y", 0.8533, 0.6658, 0.7974], ["O", 0.8335, 0.0978, 0.8303], ["Be", 0.5969, 0.5975, 0.7151], ["O", 0.3577, 0.3634, 0.9106], ["O", 0.9881, 0.0116, 0.6509], ["O", 0.7419, 0.879, 0.9501], ["O", 0.2771, 0.6657, 0.8341], ["O", 0.4641, 0.162, 0.9202], ["O", 0.5827, 0.066, 0.6942], ["O", 0.6006, 0.9114, 0.8587], ["O", 0.3911, 0.6042, 0.7753], ["O", 0.3397, 0.1616, 0.9658], ["O", 0.0135, 0.5006, 0.9619], ["O", 0.6988, 0.0793, 0.9171], ["Y", 0.0498, 0.5033, 0.8227], ["Y", 0.8755, 0.3535, 0.752], ["Be", 0.7387, 0.9165, 0.843], ["O", 0.7705, 0.1121, 0.7695], ["Y", 0.7791, 0.4726, 0.6812], ["O", 0.9745, 0.4925, 0.6501], ["Y", 0.9134, 0.7064, 0.8749], ["O", 0.3348, 0.6703, 0.6515], ["Be", 0.3052, 0.1311, 0.7888], ["O", 0.0995, 0.5166, 0.7315], ["O", 0.2434, 0.0996, 0.8208], ["O", 0.8275, 0.1696, 0.9636], ["O", 0.8622, 0.5333, 0.838], ["O", 0.9877, 0.8756, 0.9173], ["O", 0.3095, 0.8054, 0.7057], ["O", 0.7302, 0.8194, 0.8135], ["Be", 0.6639, 0.6776, 0.6591], ["Y", 0.2369, 0.6752, 0.8827], ["O", 0.6332, 0.6446, 0.7495], ["O", 0.1621, 0.3361, 0.6518], ["Y", 0.336, 0.995, 0.6794], ["O", 0.9715, 0.6547, 0.7013], ["O", 0.3259, 0.2576, 0.7677], ["O", 0.6543, 0.2914, 0.6491], ["O", 0.6138, 0.2243, 0.7432], ["Be", 0.9652, 0.9919, 0.8919], ["O", 0.5719, 0.4359, 0.7072], ["Y", 0.9687, 0.1807, 0.6822], ["O", 0.4213, 0.5775, 0.7142], ["Y", 0.1815, 0.1413, 0.9279], ["O", 0.8118, 0.5015, 0.7634], ["O", 0.1592, 0.831, 0.651], ["O", 0.5211, 0.5228, 0.6486], ["Y", 0.4908, 0.6421, 0.8191], ["O", 0.1792, 0.8323, 0.9609], ["O", 0.4011, 0.8485, 0.915], ["Be", 0.8904, 0.8628, 0.9474], ["O", 0.4745, 0.9947, 0.9653], ["O", 0.0092, 0.8205, 0.8316], ["O", 0.1621, 0.9603, 0.7092], ["O", 0.8198, 0.3597, 0.9191], ["O", 0.0149, 0.0023, 0.9652], ["Y", 0.4736, 0.0459, 0.8821], ["O", 0.5174, 0.5036, 0.9623], ["Be", 0.4959, 0.6731, 0.7475], ["Y", 0.0055, 0.0155, 0.8283], ["Y", 0.5851, 0.3959, 0.9243], ["O", 0.0584, 0.4442, 0.8707], ["O", 0.169, 0.3107, 0.9629], ["Y", 0.11, 0.7528, 0.7434], ["O", 0.4242, 0.2062, 0.8645], ["Y", 0.5298, 0.0118, 0.7647], ["O", 0.6928, 0.5389, 0.8879], ["O", 0.8259, 0.3021, 0.7037], ["O", 0.9132, 0.0061, 0.7145], ["O", 0.2939, 0.9928, 0.7718], ["O", 0.6958, 0.7175, 0.693], ["Y", 0.146, 0.6092, 0.6833], ["O", 0.8083, 0.6627, 0.6486], ["O", 0.5015, 0.9946, 0.646], ["O", 0.019, 0.3416, 0.7881], ["O", 0.6386, 0.2836, 0.9637], ["O", 0.1247, 0.0899, 0.8746], ["O", 0.4096, 0.6165, 0.8986], ["Be", 0.3559, 0.8443, 0.9481], ["Y", 0.1243, 0.0758, 0.7437], ["Be", 0.0376, 0.7673, 0.9372], ["O", 0.0281, 0.6496, 0.9135], ["Be", 0.4004, 0.4764, 0.8836], ["O", 0.6106, 0.5015, 0.8047], ["Y", 0.8689, 0.2392, 0.8815], ["Be", 0.9019, 0.162, 0.7925], ["Y", 0.2495, 0.8687, 0.8184], ["Y", 0.7856, 0.8996, 0.757], ["Be", 0.7432, 0.2215, 0.9399]]}, "definitions": "The barrier for holes is the channel's valence edge less the insulator's, and that for electrons is the insulator's conduction edge less the channel's. By our own rule, the glass's valence edge passes over one filled level for every 20 anions, which in oxides usually puts it 0.2 to 0.7 eV under the highest, and with nitrogen can put it further. Its conduction edge passes over up to as many empty levels that are spread over fewer than ten atoms.", "run_times": ["r²SCAN and HSE06 on the channel's crystal (8 atoms): 8 s on 16 vCPUs (Intel Xeon).", "melt, quench and vibrations of the glass with PET-MAD, 6 runs (115 atoms): 3,031 to 3,134 s each on 4 vCPUs (AMD EPYC).", "r²SCAN relaxation of the glass in the DFT code, 6 runs (115 atoms): 94 to 575 s each on 16 vCPUs (AMD EPYC, Intel Xeon).", "levels of the glass in the DFT code, once with HSE06 and twice with dielectric-dependent PBE0, 6 runs (115 atoms): 187 to 398 s each on 16 vCPUs (AMD EPYC, Intel Xeon).", "melt and quench of the insulator on the channel with PET-MAD, 10 runs (288 atoms): 1,292 to 1,453 s each on 16 vCPUs (AMD EPYC).", "r²SCAN relaxation of the stack in the DFT code, 10 runs (384 atoms): 133 to 909 s each on 16 vCPUs (AMD EPYC, Intel Xeon)."]}